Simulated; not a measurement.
{"formula": "BaTaF7", "space_group": "Pa-3", "property": "point defect", "of": {"defect": "interstitial Ta"}, "method": {"name": "r²SCAN supercell at one k-point, searched from several starting structures in PBEsol, corrected for its size, and set against HSE06's band edges", "program": "VASP 6.6.1, with our DFT code for the band edges and the permittivity, and pydefect 0.10.1 for the correction"}, "notes": ["The band edges are HSE06's, by our DFT code, 8.1 eV apart. Aligned by the mean electrostatic potential, HSE06's valence-band top lies 1.09 eV below r²SCAN's, and its conduction-band bottom 0.48 eV above r²SCAN's, whose gap is 6.49 eV with the supercell's settings. These values leave out spin–orbit coupling, which narrows the ground state's gap by 0.06 eV. Unless it is said below, a deep level stays put while those edges move, so its depth changes by that edge's shift.", "Each charge's spin was chosen at a k-point that splits degenerate levels, and in PBEsol unless another came close there, so a higher one may be the true one. Only its likeliest places were calculated, so a lower one may have been missed. Only the nearest neighbours are listed, so longer bonds may be left out.", "The remaining notes are on the crystal's structure and ground state.", "The gap of a halide in r²SCAN is typically 25 to 35% too narrow, by our tests."], "caution": "Some of these results are doubtful; see the notes after them.", "values": {"stable_charges": null, "transition_levels": null, "formation_energy_with_fermi_level_at_valence_band_top_eV": null, "formation_energy_with_fermi_level_in_mid_gap_eV": null}, "structure": {"cell": {"a": 9.908}, "sites": [["Ba", "4a", 0, 0, 0], ["Ba", "4b", 0.5, 0.5, 0.5], ["Ta", "8c", 0.2234, 0.2234, 0.2234], ["F", "8c", 0.3358, 0.3358, 0.3358], ["F", "24d", 0.0529, 0.1178, 0.2561], ["F", "24d", 0.1008, 0.1348, 0.7747]], "relaxed_in": "r²SCAN", "starting_structure": "a calculated one from the Materials Project"}, "ground_state": {"method": "r²SCAN", "program": "our DFT code", "energy_above_hull_meV_per_atom": 0, "magnetic_order": "none"}, "notes_on_the_results": {"notes": ["Charges from +5 to −1 were calculated, in a supercell of 72 atoms whose images lie 9.9 Å apart. There, at one mean-value k-point, away from Γ, VASP relaxed 19 defect structures with PBEsol, and then, with r²SCAN, the best at each charge that the defect held. A relaxation stops, often at its first step in the second functional, once it is predicted to gain under 4 meV more in the first or 8 meV in the second, and that gain is counted. One that runs out of steps may have up to 50 meV left. The size correction (after Kumagai and Oba) uses a static permittivity of 10.0.", "The defect's levels aren't settled, since at a charge of +5 the whole cell rearranged. Started from the same rearrangement, the perfect supercell gains nothing that matters in PBEsol, so the rearrangement is the defect's own, and reaches too far for this cell.", "The study goes on without counting those runs of the defect, so none of the numbers below is settled. That leaves no calculated state at a charge of +5, though one there may be stable. It may lie far lower, so any formation energy below may be far too high, and any charge beyond those that were calculated is a guess. As the Fermi level rises through the gap, the defect's charge goes from +4 to +3, then +2, then +1, then 0. (+4/+3) lies 3.42 eV above the valence-band top and 4.64 eV below the conduction-band bottom. (+3/+2) lies 5.11 eV above the valence-band top and 2.95 eV below the conduction-band bottom. (+2/+1) lies 5.55 eV above the valence-band top and 2.51 eV below the conduction-band bottom. (+1/0) lies 6.44 eV above the valence-band top and 1.62 eV below the conduction-band bottom.", "At a charge of +3, it has 5 F at 1.84 to 2.14 Å, and 3 F atoms have moved 0.7 to 0.9 Å off their sites. At a charge of +2, with one unpaired electron and 73% of the atoms' spin on two Ta, it has 7 F at 2.04 to 2.11 Å, and one F atom has moved 1.2 Å off its site. At a charge of +4, with one unpaired electron and 80% of the atoms' spin on two Ta, it has 7 F at 1.85 to 2.14 Å, and 2 F atoms have moved 1.1 Å off their sites. At a charge of +1, it has 7 F at 2.01 to 2.20 Å, and 2 F atoms have moved 0.9 to 1.2 Å off their sites. At a charge of 0, with one unpaired electron and 56% of the atoms' spin on one Ta, it has 6 F at 1.96 to 2.15 Å, and 3 F atoms have moved 0.6 to 0.7 Å off their sites.", "Formation energy, not settled: 0.27 eV with the Fermi level in mid-gap (−15.24 eV at the valence-band top and 5.29 eV at the conduction-band bottom), under the conditions of growth that favour the defect most, with a chemical potential, counted from the element at 0 K, of 0.00 eV for Ta, in equilibrium with elemental Ta. Under the conditions that favour it least, it costs 16.66 eV more. Where the energy is below zero, the defect would form until it had moved the Fermi level.", "At a charge of +4 the defect can capture an electron from the conduction-band bottom, which frees 4.64 eV. Its luminescence isn't settled, since its levels aren't, so these numbers are only for information. The atoms then move, by 11.2 amu^½ Å in mass-weighted distance, and give 1.72 eV to phonons, so the emission peaks at 2.93 eV. Of that relaxation, 0.87 eV is the correction for the cell's size, mostly for the ions' polarisation beyond it. The motion and its forces are only those within the cell. By the forces that set off that motion, the phonons' mean energy is 55 meV, and so the Huang–Rhys factor is 31. That makes the band 0.72 eV wide at half its height in the cold, and 0.81 eV at 300 K. The two states' parabolas cross 1.3 eV up, which is the classical barrier to capture without light. Any error in HSE06's gap passes into these energies.", "At a charge of +5 at least one starting structure didn't settle, or rearranged the whole cell, and is left out. Where Ta has a partly filled d or f shell, its levels are less sure, since r²SCAN misplaces such a shell.", "These further numbers aren't settled. A state at a charge of +5 isn't counted, since the whole cell rearranged. If it is counted, then by r²SCAN's own states, at +5, +4, +3, +2, +1, 0 and −1, (+5/+3) lies 3.22 eV below the conduction-band bottom. The formation energy in mid-gap is then −1.35 eV, under the conditions of growth that favour the defect most.", "The remaining notes are on the crystal's structure and ground state.", "Learned potentials relaxed some other structures of this formula and put them higher, and DFT didn't calculate them, so one may still be lower."], "on_the_method": {"known_error": "This sort of defect wasn't checked systematically, but donors' levels deeper than 0.1 eV were 0.4 eV from measured ones on average, and anion vacancies' 0.6 eV; formation energies were 0.5 eV off for Schottky and Frenkel pairs, nearly all in halides, and a like calculation of neutral oxygen vacancies was 0.8 eV off."}}, "run_times": {"this_property": ["Our DFT code, r²SCAN single point (72 atoms, 3×3×3 k-mesh): 11 s on 16 vCPUs (AMD EPYC).", "Our DFT code, HSE06 single point with band energies (72 atoms, 2×2×2 k-mesh, bands at 2 k-points): 5.7 min on 32 vCPUs (AMD EPYC).", "Our DFT code, r²SCAN single point with band energies (72 atoms, 3×3×3 k-mesh, bands at 4 k-points): 15 s on 16 vCPUs (AMD EPYC).", "Our DFT code, r²SCAN DFPT Γ-point phonons, permittivity and Born charges with their ground state (72 atoms, 3×3×3 k-mesh, further k-points of its own for the field's response): 5.8 min on 16 vCPUs (AMD EPYC).", "pydefect, finite-size charge corrections, 23 runs: 2 to 5 s each on 4 vCPUs (Intel Xeon), summing to 66 s.", "Its runs, timed or not, include those on the perfect crystal, and any on an element, but not those behind its hull of competing phases."]}}